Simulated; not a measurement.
{"formula": "Li2NpSnCl8", "space_group": "P-1", "property": "magnetic ground state among collinear orders", "method": {"name": "r²SCAN+U (U = 1 eV on Np)", "program": "dft", "known_error": "Our tests don't give its error for the magnetic order of a compound of Np or Pu, and it can choose the wrong order, or give one to a crystal that really has none."}, "notes": ["The moments are spins alone, and a site's is that within a sphere whose radius is about 0.4 of its atom's shortest bond.", "The values with spin–orbit coupling rest on a further run, with no atom moved and the spins started along c. All the others leave it out. A small change in an actinide's spin doesn't show that the coupling matters little.", "The moments on neptunium are the spins alone, without the orbital moment, which opposes the spin and is usually as large or larger. The real moments on neptunium, and their order, may be quite different, or they may vanish."], "caution": "Some of these results are doubtful; see the notes after them.", "structure": {"cell": {"a": 6.459, "b": 6.634, "c": 8.456, "alpha": 72.45, "beta": 89.97, "gamma": 78.84}, "sites": [["Li", "2i", 0.4559, 0.3595, 0.6751], ["Np", "1a", 0, 0, 0], ["Sn", "1b", 0, 0, 0.5], ["Cl", "2i", 0.1144, 0.2259, 0.1771], ["Cl", "2i", 0.1135, 0.2437, 0.7117], ["Cl", "2i", 0.3712, 0.7517, 0.0557], ["Cl", "2i", 0.3981, 0.7353, 0.5527]], "relaxed_in": "r²SCAN+U (U = 1 eV on Np)", "starting_structure": "a calculated one from the Alexandria database"}, "values": {"magnetic_order": "ferromagnetic", "kind_of_order_is_decided_in_this_method": false, "net_moment_μB_per_formula_unit": 3.0, "magnetisation_T": 0.1, "site_moments_μB": {"Np": 2.87}, "with_spin_orbit": {"sizes_of_spin_moments_μB": {"Np": 2.73}, "net_spin_moment_μB_per_formula_unit": 2.88}, "without_it_on_the_same_k_points": {"sizes_of_spin_moments_μB": {"Np": 2.87}, "net_spin_moment_μB_per_formula_unit": 3.0}, "list_of_orders": [{"order": "parallel spins", "energy_meV_per_magnetic_atom": 0}, {"order": "spins opposed in all of the Np–Np pairs at 6.46 Å, none at 6.63 Å and none at 8.46 Å", "energy_meV_per_magnetic_atom": 0.0}, {"order": "spins opposed in all of the Np–Np pairs at 6.46 Å, all at 6.63 Å and all at 8.46 Å", "energy_meV_per_magnetic_atom": 0.0}, {"order": "spins opposed in none of the Np–Np pairs at 6.46 Å, all at 6.63 Å and none at 8.46 Å", "energy_meV_per_magnetic_atom": 0.1}]}, "ground_state": {"method": "r²SCAN+U", "program": "dft", "energy_above_hull_meV_per_atom": 85}, "notes_on_the_results": {"notes": ["By their coarse meshes of k-points, the list's energies can be several meV off.", "The lowest orders that were compared lie within 1 meV per magnetic atom of each other, so in this method the crystal would order only below about 10 K, if at all, unless other pairs of spins couple more strongly.", "The magnetic order is undecided, since the lowest states are too close to rank with confidence. One of them has opposed spins and no net moment, and the values are for another.", "This is the lowest state found from nine collinear starts. The list's distances and energies, per Np, are from rougher runs with fewer k-points, on the structure relaxed from parallel spins. With the full k-points, and relaxed only where that promised a gain, the best other state lies within 0.1 meV per Np of it. The gap depends on the order: in r²SCAN+U and on the same k-points, another state, with opposed spins and no net moment, has a gap that is 0.06 eV wider. The list leaves out further states, from +0.2 up.", "The electrons with a U may settle in several states, and this is the lowest that a search found in this cell."]}}